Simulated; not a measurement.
{"what": "Modifying a surface, as before an etch: added O, on bare Ag(111)", "coverage": "3 O atoms in the cell, which is 3.5 per nm², or 1/4 for each (1×1) cell of the unreconstructed face", "series": "The coverage changes, through 1, 3, 4, 6, 9, 12, 18 and 24 in the cell.", "method": "Plane-wave PAW DFT in our DFT code, with a smooth cutoff centred on 570 eV, a shifted 4×4 mesh, a dipole correction, and Gaussian smearing of 0.2 eV, extrapolated to zero. Slabs and gases were relaxed in r²SCAN+rVV10. RPBE and rev-vdW-DF2 are single points on the r²SCAN+rVV10 structures and lattice, and of those only rev-vdW-DF2 has dispersion. The cell keeps the untreated lattice, so a modified layer can be strained. Energies have no zero-point, thermal or spin–orbit terms, and none is a barrier. Each slab's energy had a search for lower electronic states, spin-polarised ones included. Each gas is the lowest of a few shapes, in each functional's own lowest spin, which needn't be the measured ground state.", "starting_surface": "Ag₆₀, over 86.3 Å². The slab was cut from the bulk crystal, with 5 atomic layers. The lowest 2 are held at the bulk's places.", "search": "Basin hopping with short anneals, on the learned potentials PET-MAD-XS and PET-MAD-S (1.6), which have no spin, tried 7,187 structures, with the added atoms on the surface, in its bonds and beneath it. The lowest structures on like materials and with other added elements were also tried here, first on a learned potential. The surface's own atoms could move, but none was added or lost. A structure didn't count if a molecule had come off, if two like added atoms had bonded, if one lay among the held atoms, or if it stood over 6 Å above the starting top. DFT calculated 16 of them and relaxed 8, with PET-MAD-S choosing the optimiser's steps. DFT ranked them without spin, apart from the few that had a search for lower states. The lowest in this cell needn't be the real surface's form, nor one that it can reach.", "known_errors": "This kind's check against measurements passed for structures, and missed for energies and levels. In r²SCAN+rVV10, 25 bond lengths of adatoms on metals, Si and Ge were off by a mean 1.3% (0.03 Å), and the commonest site was right in all 30 layers, though for I on Ni(100) the lowest structure was a rebuilt one, and not the measured overlayer. It overbound H, O, Cl and I on metals by a mean 12% of the bond to the free atom (0.41 eV in 14 cases, against a mark of 8%), and by 28% in the four with a halogen. On those 14, rev-vdW-DF2 erred by 12% and RPBE by 5%. They take the lowest calculated coverage, which can be below the measured one. In r²SCAN+rVV10, eight changes of a work function, ionisation energy or electron affinity were off by a mean 38% (0.51 eV, against a mark of 25%), and 11 of 12 measured signs were right. The largest error was 87% (2.6 eV), for O on diamond, where the search found a rebuilt layer that the real surface needn't have. Against nine measured enthalpies of reactions among main-group gases, the bare electronic energies were off by a mean 2% (0.16 eV) in r²SCAN+rVV10, 8% in RPBE, 5% in rev-vdW-DF2 and 2% in HSE06. Against four of tungsten's fluorides, which also lack spin–orbit coupling, r²SCAN+rVV10 overbound by a mean 7% (0.9 eV). Removal energies haven't been checked against measurements, and aren't etch rates. They can jump by several eV between coverages, with how well the hole heals. Of about 1,600 whose remaining atoms another calculation also reached, a fifth were over 10% lower with the rest in its lowest known form. RPBE's removal energies can be far below the others'. In one test each on Si, TiN and HfO₂, relaxing the slabs in RPBE at its own volume raised them by 1, 5 and 19% (up to 0.65 eV), which closed under a fifth of that difference. A second search, twice as hard and from another seed, ended over 0.05 eV a cell above or below the first in 3 of 78 plain overlayers, and in 33 of 76 rebuilt layers. Those 33 differed by a median 3% of the mean reaction energy (0.04 eV), and four by over 10%. On the same structures and one k-point, VASP differed from our DFT code by a mean 0.7% in both 173 reaction energies (0.01 eV) and 100 removal energies (0.03 eV). ", "lowest_structure_in_r²SCAN+rVV10": "The added atoms lie on the surface, and break none of its back bonds.", "reaction_energies_eV (negative is downhill)": [{"reaction": "1/2 O₂(g) → O(surface)", "mean_from_the_starting_surface": {"r²SCAN+rVV10": -0.6, "rev-vdW-DF2": -0.49}, "methods_on_its_sign": "too near zero to tell", "mean_from_1_to_3_in_the_cell": {"r²SCAN+rVV10": -0.58, "rev-vdW-DF2": -0.48}}, {"reaction": "O(g) → O(surface)", "mean_from_the_starting_surface": {"r²SCAN+rVV10": -3.44, "RPBE": -2.92, "rev-vdW-DF2": -3.57}, "methods_on_its_sign": "they agree"}, {"reaction": "H₂O(g) → O(surface) + H₂(g)", "mean_from_the_starting_surface": {"r²SCAN+rVV10": 1.88, "RPBE": 2.33, "rev-vdW-DF2": 1.94}, "methods_on_its_sign": "they agree"}], "taking_off_an_atom": {"about": "The energy to take one atom of the surface into the gas, alone or with ligands from within 5 Å. PET-MAD-S ranked up to 12 unlike atoms that have enough within that reach, mostly with only their own and the nearest others, and DFT relaxed what the easiest of those left behind. That had no further search, so each value is an upper bound on its reaction's energy in this cell. A lone atom was taken from a modified site. Bonds and moves are net changes, since a like atom can drop into the hole. Only these products were tried.", "from_this_surface": [{"leaves_as": "Ag(g)", "its_unpaired_electrons_in_r²SCAN+rVV10": 1, "energy_eV": {"r²SCAN+rVV10": 3.7, "RPBE": 2.34, "rev-vdW-DF2": 3.25}, "methods_on_the_sign": "they agree", "bonds_cut": {"Ag–Ag": 9, "Ag–O": 1}, "net_bonds_gained_by_the_rest": {"Ag–O": 2}, "atoms_tried": 1, "largest_move_of_the_rest_Å": 1.81, "with_the_rest_in_its_lowest_known_form": {"about": "Another calculation reached a lower structure of the remaining atoms, by taking AgO off the surface with added O (4 in the cell). Getting there from this one may take several hops, which weren't calculated.", "energy_eV": {"r²SCAN+rVV10": 3.49, "RPBE": 2.02, "rev-vdW-DF2": 2.98}}}, {"leaves_as": "AgO(g)", "its_unpaired_electrons_in_r²SCAN+rVV10": 1, "energy_eV": {"r²SCAN+rVV10": 4.65, "RPBE": 2.88, "rev-vdW-DF2": 4.2}, "methods_on_the_sign": "they agree", "bonds_cut": {"Ag–Ag": 9, "Ag–O": 3}, "its_ligands": "It had none of its 1 ligand, and took 1 from other atoms.", "atoms_tried": 2, "largest_move_of_the_rest_Å": 0.16}], "from_the_starting_surface": [{"leaves_as": "Ag(g)", "its_unpaired_electrons_in_r²SCAN+rVV10": 1, "energy_eV": {"r²SCAN+rVV10": 3.88, "RPBE": 2.57, "rev-vdW-DF2": 3.41}, "methods_on_the_sign": "they agree", "bonds_cut": {"Ag–Ag": 9}, "atoms_tried": 1, "largest_move_of_the_rest_Å": 0.06}]}, "the_modified_layer": {"about": "All in r²SCAN+rVV10, as means over each group. For the surface's own atoms, two numbers are the values before and after the modification. Bonds are judged by distance. A back bond joins two of the starting surface's atoms, other than H and terminal groups, and counts as broken once it's 25% longer or another atom has gone into it. ICOHP (more negative for a stronger covalent bond, and not a bond energy) and the bond order ICOBI come from our DFT code's own, still provisional projection, and compare only between bonds of the same elements. Bader's charges are left out where their basins are in doubt. Löwdin's depend on the projection, and show only trends.", "added_atoms": [{"atoms": "3 O, bonded to 3 Ag, in an fcc hollow", "height_over_those_Å": 1.18, "Bader_charge_e": -0.91, "Löwdin_charge_e": -0.96, "O–Ag": {"length_Å": 2.103, "ICOHP_eV": -2.01, "ICOBI": 0.3}}], "lowest_and_highest_added_atom_over_the_starting_top_Å": [1.2, 1.2], "mean_distance_to_the_nearest_like_added_atom_Å": {"O": 5.76}, "the_surface's_atoms": [{"atoms": "9 Ag, bonded to 1 O of the added atoms", "rise_Å": 0.02, "Bader_charge_e": [-0.02, 0.23], "change_of_Löwdin_charge_e": 0.27, "back_bonds_an_atom": {"before": 9.0, "kept": 9.0}, "kept_back_bonds": {"to": "Ag", "length_Å": [2.881, 2.888], "ICOHP_eV": [-0.62, -0.56], "ICOBI": [0.099, 0.089]}}], "broken_back_bonds_in_the_cell": 0}, "levels_eV": {"work_function_before_and_after": {"r²SCAN+rVV10": [4.5, 5.68], "RPBE": [4.26, 5.38], "rev-vdW-DF2": [4.74, 5.84]}, "its_change": {"r²SCAN+rVV10": 1.18, "RPBE": 1.12, "rev-vdW-DF2": 1.1}}, "other_structures": {"others_that_r²SCAN+rVV10_relaxed_to_within_0.01_to_0.2_eV_a_cell": 6, "some_with_other_sites_or_bonds (which needn't be the next lowest)": [{"r²SCAN+rVV10_energy_above_this_one_eV_a_cell": 0.07, "added_atoms": "2 O bonded to 3 Ag; 1 O bonded to 4 Ag, with at least one of those over 0.6 Å above it. Broken bonds of the surface's own: 2."}]}, "structure": {"about": "Relaxed in r²SCAN+rVV10, in Cartesian Å, and without its 36 deepest atoms.", "cell": [[9.985, 0.0, 0.0], [-4.993, 8.648, 0.0], [0.0, 0.0, 29.0]], "added": ["O -0.01 8.63 12.60", "O -0.01 2.87 12.60", "O 4.98 5.75 12.60"], "others": ["Ag -3.26 5.75 11.42", "Ag 1.73 2.87 11.42", "Ag 1.73 8.63 11.42", "Ag -0.88 4.37 11.42", "Ag 4.11 1.49 11.42", "Ag 4.11 7.25 11.42", "Ag -0.88 7.13 11.41", "Ag 4.11 4.24 11.41", "Ag 9.11 1.36 11.41", "Ag 6.65 2.87 11.30", "Ag 1.65 5.75 11.30", "Ag -3.34 8.63 11.30", "Ag -1.68 5.75 9.09", "Ag 3.32 2.87 9.09", "Ag 3.32 8.63 9.09", "Ag 5.81 1.42 9.02", "Ag 5.81 4.31 9.02", "Ag 0.82 4.30 9.02", "Ag 0.82 7.19 9.02", "Ag 5.81 7.19 9.02", "Ag 8.32 2.87 9.02", "Ag 0.82 1.43 9.02", "Ag 3.32 5.75 9.02", "Ag -1.67 8.63 9.02"]}, "run_times": ["r²SCAN+rVV10 relaxation of the starting surface in our DFT code, with other functionals' single points (60 atoms): 1,035 s on 16 vCPUs (AMD EPYC).", "r²SCAN+rVV10 relaxations of a gas in our DFT code, with other functionals' single points, 6 runs (1 to 3 atoms): 29 to 800 s each on 8 vCPUs (AMD EPYC, Intel Xeon).", "relaxations with the treatment undone, on the learned potential PET-MAD-S (1.6): 19 s on 32 vCPUs (AMD EPYC).", "r²SCAN+rVV10 relaxations of the surfaces that products leave behind, in our DFT code, with other functionals' single points, 2 runs (59 to 62 atoms): 558 to 2,412 s each on 32 vCPUs (AMD EPYC, AMD EPYC 9755).", "basin hopping on the learned potentials PET-MAD-XS and PET-MAD-S (1.6), 2 runs (63 atoms): 815 to 846 s each on 16 vCPUs (AMD EPYC, Intel Xeon).", "r²SCAN+rVV10 relaxations of a coverage's candidates in our DFT code, with other functionals' single points (63 atoms): 3,018 s on 32 vCPUs (Intel Xeon 6975P-C).", "relaxations with a learned potential, and not DFT, 3 runs (63 atoms): 1 s each on one shared H100."]}